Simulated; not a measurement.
{"formula": "Y3Pd2Zn3", "space_group": "P-62m", "property": "orbital make-up of the electronic states", "method": {"name": "r²SCAN, with Löwdin's projections of the states", "program": "our DFT code", "known_error": "In our tests on 61 crystals, our DFT code and VASP agreed within 0.05 eV on a centre and 1 point on a share nine times in ten, but another choice of orbitals often changes a share by 10 to 60% of itself, and typically moves a centre by 0.1 eV, or by 0.3 for an early metal's d and 0.7 for a metal's p."}, "notes": ["Our DFT code projects the states on free atoms' orbitals, made orthogonal by Löwdin's method, and our own script averages over energy, so counts and shares are approximate.", "A shell's centre is the mean energy of the middle 80% of its filled states, over all its element's atoms, and its marks are the means around their 10% and 90% points. Its count includes its share of the bonds, so a formally empty shell has one too.", "In our tests against measurement (in arXiv:1505.05245 and arXiv:2007.11150), r²SCAN put the d states of Zn and Cd 1.6 to 3.2 eV too high.", "Energies are from the Fermi level, and states are counted down to −12 eV, or −17 for Y 4d and Zn 3d. A shell may have gaps between its marks, so its centre is a mean and needn't be a level. Weight in a distant band can pull a mark far out, and the centre too.", "Densities of states are of both spins, and are converged to about 5%, except beside narrow peaks and in dips. Those at the Fermi level are averaged over about 0.1 eV, so beside a steep edge they take in its tail.", "The rest of the states lies in shells that aren't named, such as most elements' outer s, or in no orbital, as between the atoms. Most metals' empty p shells aren't projected on, so their neighbours' counts and shares take in part of that weight.", "The d shell of Y is wide enough to take in part of the neighbours' states, so its weight in the filled states and at the Fermi level can be too high."], "structure": {"cell": {"a": 7.139, "c": 3.796}, "sites": [["Y", "3f", 0.3982, 0, 0], ["Pd", "2d", "1/3", "2/3", 0.5], ["Zn", "3g", 0.77, 0, 0.5]], "relaxed_in": "r²SCAN", "starting_structure": "a guess, made by putting other elements into a known structure and scaling its cell"}, "values": {"filled_shells": {"Y 4d": {"electrons_per_atom": 2.3, "centre_eV": -2.14, "lower_mark_eV": -5.0, "upper_mark_eV": -0.2}, "Pd 4d": {"electrons_per_atom": 9.3, "centre_eV": -3.64, "lower_mark_eV": -4.4, "upper_mark_eV": -2.8}, "Zn 3d": {"electrons_per_atom": 10.0, "centre_eV": -7.24, "lower_mark_eV": -7.4, "upper_mark_eV": -7.1}}, "states_at_the_fermi_level_per_eV_per_atom": 0.55, "mean_states_per_eV_per_atom_in_ranges_from_the_fermi_level": {"−1.5 to 0 eV": 0.49, "−0.3 to 0 eV": 0.64, "0 to 0.3 eV": 0.64, "0 to 1.5 eV": 0.65}, "shares_at_the_fermi_level_percent": {"Y 4d": 62, "Pd 4d": 4, "the rest": 34}, "states_at_the_fermi_level_per_eV_per_atom_of_its_element": {"Y 4d": 0.9, "Pd 4d": 0.093, "Zn 3d": 0.006}}, "ground_state": {"method": "r²SCAN", "program": "our DFT code", "energy_above_hull_meV_per_atom": 86, "magnetic_order": "none"}, "notes_on_the_results": {"notes": ["Within 1.5 eV of the Fermi level the density of states, per eV and atom and averaged over about 0.1 eV, is highest (0.83) at −0.30 eV. Within 1.5 eV of the Fermi level it is lowest (0.28) at −0.85 eV."]}, "run_times": {"this_property": ["Our DFT code, r²SCAN single point with density of states (8 atoms, 324 k-points, 2,057-point k-mesh for the density of states): 71 s on 4 vCPUs (AMD EPYC)."]}}